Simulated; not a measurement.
{"series": "W adatoms on α-quartz SiO₂(0001), with different endings", "what_changes": "the surface's ending", "about": "These values are gathered from the members' own records, and the series may have further members that aren't given here. A pair of members is compared in the methods that have both. The methods disagree on it if two put it in opposite orders, each by more than any stated margin, and it's otherwise too close to tell if one is within that margin. Signs are counted likewise. A percentage is null where the mean size is within the margin. Agreement between methods doesn't show that they're right.", "quantities": [{"quantity": "adsorption energy, in eV", "methods_and_checks": ["Plane-wave PAW in the DFT code. Sites and paths were searched on a learned potential that was corrected to each member's first method, and were converged in every semilocal one, while any hybrid's values are single points. An adsorption energy is from the clean slab and the free atom, and is negative where the atom binds. Against 26 measured adsorption energies of metal atoms, nearly all on metals, r²SCAN+rVV10's median error is 26% (0.53 eV; always guessing the measured median gives 15%), and it binds too strongly in 21. That misses our mark of 10%."], "members": [{"member": "bare α-quartz SiO₂(0001), closed by siloxane bridges", "note": "Its own record lists a doubt.", "r²SCAN+rVV10": -0.215, "PBEsol": -0.052, "HSE06+D3(BJ)": -0.365}, {"member": "α-quartz SiO₂(0001) with 9.7 geminal silanols per nm²", "note": "Its own record lists a doubt, and the adatom is only metastable on the surface. A rearranged structure has an adsorption energy of -4.89 eV in r²SCAN+rVV10. Its lowest site has opened a bond of the surface's caps.", "r²SCAN+rVV10": -2.851, "rev-vdW-DF2": -2.898, "PBEsol": -3.001, "HSE06+D3(BJ)": -2.791}], "agreement": {"margin": 0.02, "all methods": {"on_each_member's_sign": {"agree": 2, "disagree": 0}, "on_each_pair's_order": {"agree": 1, "disagree": 0}}, "PBEsol against r²SCAN+rVV10": {"on_each_member's_sign": {"agree": 2, "disagree": 0}, "on_each_pair's_order": {"agree": 1, "disagree": 0}, "mean_difference": 0.0065, "mean_absolute_difference_as_percent_of_the_mean_size": 10.2, "mean_absolute_difference_in_changes_between_members_as_percent_of_their_mean_size": 11.9}, "HSE06+D3(BJ) against r²SCAN+rVV10": {"on_each_member's_sign": {"agree": 2, "disagree": 0}, "on_each_pair's_order": {"agree": 1, "disagree": 0}, "mean_difference": -0.045, "mean_absolute_difference_as_percent_of_the_mean_size": 6.8, "mean_absolute_difference_in_changes_between_members_as_percent_of_their_mean_size": 8.0}}}]}